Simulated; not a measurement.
{"formula": "Bi3In4S10", "space_group": "P-1", "property": "band gap", "method": {"name": "HSE06, without phonons or spin–orbit coupling, but for the values that name the coupling", "program": "dft", "known_error": "In our tests on 56 compounds of Tl, Pb or Bi, HSE06 without spin–orbit coupling missed the measured gap by 0.5 eV on average, and was usually too wide."}, "notes": ["HSE06's band edges were sought on its k-mesh, at points where the ground state's bands lie at or near their edges, and where its own levels pointed to a narrower gap. So a place that symmetry doesn't fix is usually taken from those bands, and is only rough.", "The change that spin–orbit coupling makes to the gap is from HSE06 made self-consistent with it.", "HSE06's band edges weren't searched for again with the coupling, so its gap with that may really be narrower.", "In our tests on 16 gaps under 4 eV, HSE06 with the coupling was 0.2 eV narrower than measured on average, and it can be 1 eV narrower in an ionic crystal.", "Coordinates of k are in the reciprocal axes of the conventional cell."], "caution": "The crystal's structure or ground state is in some doubt; see the notes after the results.", "structure": {"cell": {"a": 7.705, "b": 11.677, "c": 17.923, "alpha": 82.18, "beta": 89.96, "gamma": 89.96}, "sites": [["Bi", "2i", 0.0764, 0.247, 0.1163], ["Bi", "2i", 0.1242, 0.4443, 0.8117], ["Bi", "2i", 0.1271, 0.3099, 0.3659], ["Bi", "2i", 0.3276, 0.751, 0.8837], ["Bi", "2i", 0.3748, 0.5397, 0.1894], ["Bi", "2i", 0.3763, 0.6893, 0.6342], ["In", "2i", 0.1254, 0.0892, 0.7618], ["In", "2i", 0.125, 0.4026, 0.5798], ["In", "2i", 0.1248, 0.957, 0.4153], ["In", "2i", 0.1286, 0.8754, 0.0598], ["In", "2i", 0.3745, 0.0435, 0.5842], ["In", "2i", 0.375, 0.5993, 0.4199], ["In", "2i", 0.3759, 0.9161, 0.2372], ["In", "2i", 0.3786, 0.1277, 0.9457], ["S", "2i", 0.1198, 0.2622, 0.9715], ["S", "2i", 0.1198, 0.4789, 0.1022], ["S", "2i", 0.1225, 0.0453, 0.2725], ["S", "2i", 0.1244, 0.6678, 0.7405], ["S", "2i", 0.1252, 0.1859, 0.6188], ["S", "2i", 0.125, 0.6173, 0.5235], ["S", "2i", 0.1253, 0.8974, 0.5603], ["S", "2i", 0.1249, 0.9797, 0.9133], ["S", "2i", 0.1261, 0.7807, 0.1971], ["S", "2i", 0.1268, 0.543, 0.3305], ["S", "2i", 0.3686, 0.5193, 0.8976], ["S", "2i", 0.3702, 0.7327, 0.0278], ["S", "2i", 0.3723, 0.9556, 0.7275], ["S", "2i", 0.3753, 0.1028, 0.4391], ["S", "2i", 0.3747, 0.2196, 0.8069], ["S", "2i", 0.3753, 0.3836, 0.4767], ["S", "2i", 0.3765, 0.0178, 0.0863], ["S", "2i", 0.3756, 0.3215, 0.257], ["S", "2i", 0.3763, 0.4563, 0.67], ["S", "2i", 0.3756, 0.8163, 0.3804]], "relaxed_in": "r²SCAN", "starting_structure": "a calculated one from the Materials Project"}, "values": {"band_gap_eV": 1.58, "gap_type": "indirect", "valence_top_at": "zone-boundary point k = (0.5, 0, 0.5)", "conduction_bottom_at": "zone-boundary point k = (0, 0.5, 0)", "least_direct_gap_eV": 1.94, "least_direct_gap_at": "near k = (0.42, 0.43, 0.48)", "band_gap_with_spin_orbit_eV": 1.29, "least_direct_gap_with_spin_orbit_eV": 1.59}, "ground_state": {"method": "r²SCAN", "program": "dft", "energy_above_hull_meV_per_atom": 9, "band_gap_eV": 1.28, "band_gap_with_spin_orbit_eV": 1.0, "magnetic_order": "none"}, "notes_on_the_results": {"notes": ["The remaining notes are on the crystal's structure and ground state.", "The crystal's relaxation began in space group P1 with 68 atoms in the primitive cell, and ended within 0.03 Å of the higher symmetry of space group P-1.", "The ground state's band edges weren't searched for again with spin–orbit coupling, so its gap with that may be too wide."]}, "run_times": {"this_property": ["HSE06 single point with band energies (68 atoms, 4 k-points, bands at 3 k-points): 5.2 min on 32 vCPUs (Intel Xeon).", "HSE06+SOC single point with band energies (68 atoms, 4 k-points, bands at 3 k-points): 29 min on 32 vCPUs (AMD EPYC).", "Together these used 18 vCPU-hours."]}}